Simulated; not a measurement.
{"formula": "HfZr2C2", "space_group": "C2/c", "property": "electric field gradients and quadrupole couplings", "method": {"name": "r²SCAN", "program": "dft", "known_error": "In our tests on 74 crystals, 83 quadrupole couplings of various elements lay typically 10% from the measured ones, and within 25% four times in five, though small ones can be far off."}, "notes": ["The gradients are for atoms at rest. Vzz is the tensor's principal value of largest size. A coupling is the size of eQVzz/h, for the isotope's tabulated quadrupole moment Q (Stone, IAEA, INDC(NDS)-0833, 2021). A site's number counts its element's sites in the structure's order.", "Spin–orbit coupling is left out, which can move the gradients at and beside Hf. In our tests it moved some heavy elements' by next to nothing, and Bi's in Bi₂Se₃ by over half."], "caution": "Some of these results are doubtful; see the notes after them.", "structure": {"cell": {"a": 5.723, "b": 9.979, "c": 5.721, "beta": 108.71}, "sites": [["Hf", "4e", 0, 0.0691, 0.25], ["Zr", "4e", 0, 0.4277, 0.25], ["Zr", "4e", 0, 0.749, 0.25], ["C", "8f", 0.2466, 0.0816, 0.0006]], "relaxed_in": "r²SCAN", "starting_structure": "a calculated one from the Alexandria database"}, "values": {"sites": {"Hf": {"Vzz_1e21_V_per_m2": -18.3, "asymmetry": 0.34, "Vzz_axis": "towards a neighbouring C", "isotope": "177Hf", "quadrupole_coupling_size_MHz": 1489, "highest_NQR_line_MHz": 315}, "Zr1": {"Vzz_1e21_V_per_m2": -7.34, "asymmetry": 0.33, "isotope": "91Zr", "quadrupole_coupling_size_MHz": 31.2, "highest_NQR_line_MHz": 9.17}, "Zr2": {"Vzz_1e21_V_per_m2": 17.7, "asymmetry": 0.05, "isotope": "91Zr", "quadrupole_coupling_size_MHz": 75.1, "highest_NQR_line_MHz": 22.5}, "C": {"Vzz_1e21_V_per_m2": -0.43, "asymmetry": 0.22}}}, "ground_state": {"method": "r²SCAN", "program": "dft", "energy_above_hull_meV_per_atom": 54, "magnetic_order": "none"}, "notes_on_the_results": {"notes": ["At Zr1, Zr2 and C, a coarser mesh of k-points may change the gradient by up to a quarter, or by 0.04 × 10²¹ V/m² where it is small."]}, "run_times": {"this_property": ["r²SCAN single point with electric field gradients, 2 runs (10 atoms): 16 s (11×11×11 k-mesh) and 31 s (14×14×14 k-mesh) on 16 vCPUs (AMD EPYC)."]}}